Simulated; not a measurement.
{"formula": "AuSb", "space_group": "Cmcm", "property": "Mössbauer parameters", "of": {"nucleus": "121Sb"}, "method": {"name": "r²SCAN+rVV10", "program": "dft", "known_error": "In our tests its isomer shifts missed 16 measured ones by 0.5 mm/s on average, and its quadrupole couplings missed 83 measured ones of various elements, three of them Sb's, by 10% in the median."}, "notes": ["The parameters are for atoms at rest. Velocities are for the γ ray of 37.13 keV. The coupling is eQVzz, for the ground level's tabulated quadrupole moment Q of −543 mb (Stone, IAEA, INDC(NDS)-0833, 2021).", "The isomer shift is against InSb, from the density at the nucleus by a straight line that is fitted to the measured shifts of 16 sites. In our tests that line put InSb itself at +0.47 mm/s, and not at zero. How well it ranks similar crystals hasn't been tested.", "Spin–orbit coupling is left out, which can move the gradients at and beside Au and Sb. In our tests it moved some heavy elements' by next to nothing, and Bi's in Bi₂Se₃ by over half."], "caution": "The crystal's structure or ground state is in some doubt; see the notes after the results.", "structure": {"cell": {"a": 5.491, "b": 7.608, "c": 4.545}, "sites": [["Au", "4c", 0, 0.1062, 0.25], ["Sb", "4c", 0, 0.6948, 0.25]], "relaxed_in": "r²SCAN+rVV10", "starting_structure": "a calculated one from the Alexandria database"}, "values": {"sites": {"Sb": {"isomer_shift_mm_per_s": -2.42, "quadrupole_coupling_mm_per_s": 3.86, "Vzz_1e21_V_per_m2": -8.8, "asymmetry": 0.64, "Vzz_axis": "along b"}}}, "ground_state": {"method": "r²SCAN+rVV10", "program": "dft", "energy_above_hull_meV_per_atom": 58, "magnetic_order": "none"}, "notes_on_the_results": {"notes": ["By Löwdin's projections, Sb's valence shell holds 1.86 s and 3.37 p electrons, of which the p orbital along the axis of Vzz holds 1.21 electrons, and the two across it 1.08 each on average. These counts move charge from anions to cations, so they compare only between sites with like neighbours, and to about 0.03 electron. In our tests an imbalance of under 0.2 electron followed the gradient poorly. In a few test crystals an s electron was worth about −19 mm/s of shift, and a p electron +1.", "The remaining notes are on the crystal's structure and ground state.", "Another structure of this formula, one from Alexandria in space group Fm-3m, lies 26 meV per atom below the crystal."]}, "run_times": {"this_property": ["r²SCAN+rVV10 single point with electric field gradients, 2 runs (4 atoms): 26 s (4,050 k-points) and 44 s (10,800 k-points) on 16 vCPUs (Intel Xeon).", "r²SCAN+rVV10 single point (4 atoms, 2,352 k-points): 19 s on 16 vCPUs (Intel Xeon).", "Together these used 24 vCPU-minutes."]}}